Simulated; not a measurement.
{"formula": "Y2BiH3", "space_group": "C2/m", "property": "band gap", "method": {"name": "HSE06, without phonons or spin–orbit coupling, but for the values that name the coupling", "program": "dft", "known_error": "In our tests on 27 semiconductors to which it gave under 1 eV, HSE06 missed the measured gap by 0.2 eV on average."}, "notes": ["HSE06's band edges were sought on its k-mesh, at points where the ground state's bands lie at or near their edges, and where its own levels pointed to a narrower gap. So a place that symmetry doesn't fix is usually taken from those bands, and is only rough.", "The change that spin–orbit coupling makes to the gap is from HSE06 made self-consistent with it.", "The gap with the coupling is the one to compare with measurement.", "In our tests on 16 gaps under 4 eV, HSE06 with the coupling was 0.2 eV narrower than measured on average, and it can be 1 eV narrower in an ionic crystal.", "Coordinates of k are in the reciprocal axes of the conventional cell."], "caution": "Some of these results are doubtful; see the notes after them.", "values": {"band_gap_eV": 0.3, "gap_type": "indirect", "valence_top_at": "near k = (0, 0.1, 0)", "conduction_bottom_at": "near k = (1, 0.27, 0)", "least_direct_gap_eV": 0.6, "least_direct_gap_at": "near k = (0, 0.08, 0)", "band_gap_with_spin_orbit_eV": 0.13, "least_direct_gap_with_spin_orbit_eV": 0.41}, "structure": {"cell": {"a": 14.912, "b": 3.933, "c": 7.237, "beta": 114.61}, "sites": [["Y", "4i", 0.03, 0, 0.2717], ["Y", "4i", 0.3009, 0, 0.3245], ["Bi", "4i", 0.3658, 0, 0.9546], ["H", "4i", 0.0931, 0, 0.6211], ["H", "4i", 0.1923, 0, 0.4716], ["H", "4i", 0.436, 0, 0.5905]], "relaxed_in": "r²SCAN", "starting_structure": "a calculated one from the Alexandria database"}, "ground_state": {"method": "r²SCAN", "program": "dft", "energy_above_hull_meV_per_atom": 28, "band_gap_eV": 0.17, "band_gap_with_spin_orbit_eV": 0.0, "magnetic_order": "none"}, "notes_on_the_results": {"notes": ["In so narrow a gap the coupling may have inverted the bands, which this calculation doesn't check."]}, "run_times": {"this_property": ["HSE06 single point with band energies, 6 runs (12 atoms): from 15 s (48 k-points, bands at 14 k-points) to 31 s (48 k-points, bands at 15 k-points) on 16 vCPUs (Intel Xeon), summing to 2.2 min.", "HSE06+SOC single point with band energies, 2 runs (12 atoms, 48 k-points): 2.0 min (bands at 3 k-points) and 2.0 min (bands at 5 k-points) on 16 vCPUs (Intel Xeon).", "Together these used 1.7 vCPU-hours."]}}